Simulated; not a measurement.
{"formula": "Rb4Mg3H10", "space_group": "Cmce", "property": "point defect", "of": {"defect": "Zn on Mg's site", "site": ["Mg", "4a", 0, 0, 0]}, "method": {"name": "HSE06 supercell at one k-point, with the atoms held where r²SCAN left them after a search in PBEsol, and corrected for its size", "program": "VASP 6.6.1, with our DFT code for the band gap and the permittivities, and pydefect 0.10.1 for the correction"}, "notes": ["An electron that might trap itself beside it wasn't sought. This Zn has no valence electron left to give once the defect's charge is 0, so at +2 the further holes are on the host's atoms. Only the nearest neighbours are listed, so longer bonds may be left out.", "The remaining notes are on the crystal's structure and ground state.", "The gap in r²SCAN is typically 20 to 30% too narrow, by our tests."], "caution": "Some of these results are doubtful; see the notes after them.", "values": {"host_band_gap_eV": 4.46, "stable_charges": [2, 0], "transition_levels": [{"charges": "+2/0", "above_valence_band_eV": 1.78, "below_conduction_band_eV": 2.69}]}, "structure": {"cell": {"a": 6.004, "b": 14.091, "c": 13.393}, "sites": [["Rb", "8f", 0, 0.04, 0.3611], ["Rb", "8f", 0, 0.243, 0.1042], ["Mg", "4a", 0, 0, 0], ["Mg", "8f", 0, 0.1239, 0.844], ["H", "8e", 0.25, 0.3856, 0.25], ["H", "8f", 0, 0.0252, 0.1447], ["H", "8f", 0, 0.2426, 0.3554], ["H", "16g", 0.2135, 0.0988, 0.9616]], "relaxed_in": "r²SCAN", "starting_structure": "a calculated one from the Materials Project"}, "ground_state": {"method": "r²SCAN", "program": "our DFT code", "energy_above_hull_meV_per_atom": 0, "magnetic_order": "none"}, "notes_on_the_results": {"notes": ["Charges from +2 to −2 were calculated, in a supercell of 102 atoms whose images lie 11.4 Å apart. There, at one mean-value k-point, away from Γ, VASP relaxed 20 defect structures with PBEsol, and then, with r²SCAN, the best at each charge that the defect held. A relaxation stops, often at its first step in the second functional, once it is predicted to gain under 4 meV more in the first or 8 meV in the second, and that gain is counted. One that runs out of steps may have up to 50 meV left. The size correction (after Kumagai and Oba) uses a static permittivity of 6.8 to 10.8 by axis. Of two sites it is on the one that is lowest at a charge of 0, by 0.15 eV in PBEsol. Its other charges were started only there, and on another site its levels may differ.", "VASP then ran HSE06 on five of the defect's structures and on the perfect cell, with the atoms held. Those are the states that were stable in r²SCAN or might become so, and the hybrid hasn't tested any other charge. The valence-band top is the perfect cell's highest level, moved by r²SCAN's step from its k-point to the true top, and the gap of 4.5 eV is HSE06's by our DFT code.", "As the Fermi level rises through the gap, the defect's charge goes from +2 to 0. (+2/0) lies 1.78 eV above the valence-band top and 2.69 eV below the conduction-band bottom. It takes more than one electron at once (negative U), and there the charge +1 lies 0.85 eV higher. No negative state was found to be stable in the gap (though the crossing (0/−1) lies only 0.17 eV inside the conduction band).", "Counting from the valence-band top, the study from r²SCAN's energies, in the same gap, has (+2/0) at 1.74 eV.", "At a charge of 0, it has 6 H at 1.84 to 1.88 Å, where Mg had 6 H at 1.96 Å. At a charge of +2, it has 4 H at 1.60 to 1.66 Å, where Mg had 6 H at 1.96 Å (of which 2 H are now 2.76 to 3.34 Å away), and lies 0.3 Å off the site, and one H atom has moved 3.4 Å off its site, and two H have formed a bond of 0.75 Å.", "HSE06 often makes so wide a gap too narrow, by a few tenths of an eV or, in the widest, by over 2 eV, so levels may lie further from one edge or both than is given, and one just inside the true gap may be missed."], "on_the_method": {"known_error": "This sort of defect wasn't checked systematically, but donors' levels deeper than 0.1 eV were 0.3 eV from measured ones on average, and anion vacancies' 0.5 eV."}}, "run_times": {"this_property": ["Our DFT code, r²SCAN single point (34 atoms, 16 k-points): 17 s on 4 vCPUs (Intel Xeon).", "Our DFT code, HSE06 single point with band energies (34 atoms, 12 k-points, bands at 4 k-points): 3.0 min on 16 vCPUs (Intel Xeon).", "Our DFT code, r²SCAN single point with band energies (34 atoms, 40 k-points, bands at 4 k-points): 16 s on 16 vCPUs (Intel Xeon).", "Our DFT code, r²SCAN DFPT Γ-point phonons, permittivity and Born charges with their ground state (34 atoms, 16 k-points, further k-points of its own for the field's response): 1.7 min on 16 vCPUs (Intel Xeon).", "pydefect, finite-size charge corrections, 38 runs: 2 to 6 s each on 4 vCPUs (AMD EPYC), summing to 2.0 min.", "Its runs, timed or not, include those on the perfect crystal, and the semilocal search for the defect's structures."]}}